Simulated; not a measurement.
{"formula": "ScVO4", "space_group": "Cmcm", "property": "point defect", "of": {"defect": "O vacancy", "site": ["O", "8f", 0, 0.2449, 0.0433]}, "method": {"name": "r²SCAN supercell at one k-point, searched from several starting structures in PBEsol, corrected for its size, and set against HSE06's band edges", "program": "VASP 6.6.1, with our DFT code for the band edges and the permittivity, our DFT code for the search for higher spins, and pydefect 0.10.1 for the correction", "known_error": "Seven anion vacancies' levels were 0.6 eV from measured ones on average; formation energies were 0.5 eV off for Schottky and Frenkel pairs, nearly all in halides, and a like calculation of neutral oxygen vacancies was 0.8 eV off."}, "notes": ["The remaining notes are on the crystal's structure and ground state.", "In our tests on thirteen oxides of pentavalent V, the gap in r²SCAN was from 13% narrower than the measured one to 30% wider, and more often wider."], "caution": "Some of these results are doubtful; see the notes after them.", "values": {"host_band_gap_eV": 4.63, "stable_charges": [2, 1, 0], "further_charges_may_be_stable": true, "transition_levels": [{"charges": "+2/+1", "above_valence_band_eV": 2.25, "below_conduction_band_eV": 2.37}, {"charges": "+1/0", "above_valence_band_eV": 3.57, "below_conduction_band_eV": 1.06}], "formation_energy_with_fermi_level_at_valence_band_top_eV": {"+2": -3.09, "+1": -0.84, "0": 2.73}, "formation_energy_with_fermi_level_in_mid_gap_eV": 1.47, "growth_for_these_energies": {"favours_the_defect": "most", "chemical_potentials_from_elements_at_0_K_eV": {"O": -2.33}, "in_equilibrium_with": ["solid Sc₂O₃ from the Materials Project", "solid V₅O₉"]}, "opposite_growth": {"chemical_potentials_from_elements_at_0_K_eV": {"O": -1.1}, "in_equilibrium_with": ["O₂ gas at 1000 K and 1 bar"], "adds_to_formation_energy_eV": 1.23}, "unpaired_electrons": {"+2": 0, "+1": 1, "0": null}, "capture_of_a_carrier": {"charge_before": 2, "captures": "electron", "zero_phonon_line_eV": 2.37, "relaxation_energy_eV": null, "mean_phonon_energy_meV": null, "huang_rhys_factor": null, "classical_barrier_to_nonradiative_capture_eV": null, "emission_peak_if_radiative_eV": null, "emission_width_at_300_K_eV": null}}, "structure": {"cell": {"a": 5.682, "b": 8.43, "c": 6.518}, "sites": [["Sc", "4a", 0, 0, 0], ["V", "4c", 0, 0.3599, 0.25], ["O", "8f", 0, 0.2449, 0.0433], ["O", "8g", 0.24, 0.9752, 0.25]], "relaxed_in": "r²SCAN", "starting_structure": "a calculated one from the Open Quantum Materials Database"}, "ground_state": {"method": "r²SCAN", "program": "our DFT code", "energy_above_hull_meV_per_atom": 13, "magnetic_order": "none"}, "notes_on_the_results": {"notes": ["Charges from +2 to 0 were calculated, in a supercell of 72 atoms whose images lie 9.5 Å apart. There, at one mean-value k-point, away from Γ, VASP relaxed seven defect structures with PBEsol, and then, with r²SCAN, the best at each charge that the defect held. A relaxation stops, often at its first step in the second functional, once it is predicted to gain under 4 meV more in the first or 8 meV in the second, and that gain is counted. One that runs out of steps may have up to 50 meV left. The size correction (after Kumagai and Oba) uses a static permittivity of 12.6 to 14.8 by axis. Of two sites it is on the one that is lowest at a charge of +2, by 1.40 eV in PBEsol. Its other charges were started only there, and on another site its levels may differ.", "Aligned by the mean electrostatic potential, HSE06's valence-band top lies 0.66 eV below r²SCAN's, and its conduction-band bottom 0.56 eV above r²SCAN's, whose gap is 3.41 eV with the supercell's settings. Unless it is said below, a deep level stays put while those edges move, so its depth changes by that edge's shift.", "At a charge of +2, one O atom nearby moves 1.3 Å, to lie between two empty sites, and then has 1 V at 1.68 Å and 1 Sc at 2.14 Å, while one other O atom moves 0.8 Å towards the site. At a charge of +1, with one unpaired electron and 84% of the atoms' spin on one V, its nearest V (at first 1.66 Å away) moves about 0.3 Å outwards. At a charge of 0, with two unpaired electrons and 87% of the atoms' spin on one V, its nearest V (at first 1.66 Å away) moves about 0.35 Å outwards.", "Where a closed shell's last filled and first empty orbitals lay close in energy and were at least partly localised, our DFT code relaxed it in r²SCAN both without spin and as a triplet. For the charge of 0, where they lay 0.66 eV apart, the triplet was then relaxed in VASP too, and there it lies 0.11 eV lower than the closed shell, and so takes its place. So the spin at 0 is unsure in r²SCAN. No state with opposed spins and no net moment was sought.", "At a charge of +2 the defect can capture an electron from the conduction-band bottom, which frees 2.37 eV. The energy that the atoms then give to phonons is uncertain, since before they move the captured carrier may lie partly in a band, so it isn't given, and nor is what follows from it. Any error in HSE06's gap passes into these energies. The electron is taken from its band's edge, though by this method it first traps itself in this crystal, by 0.39 eV, which would lower the zero-phonon line by as much.", "No run was made at a negative charge, since the search stops where PBEsol shows no level of the defect's own for more electrons, so such a state isn't ruled out.", "O₂ is taken as no richer than at 1000 K and 1 bar, and all else is at 0 K. With the Fermi level less than 1.55 eV above the valence-band top its energy is below zero, so it would form until it had pushed the Fermi level back.", "Each charge's spin was chosen at a k-point that splits degenerate levels, and in PBEsol unless another came close there or a triplet was run as above, so a higher one may be the true one. Only the nearest neighbours are listed, so longer bonds may be left out. In such a compound of V, HSE06's gap may be too wide as well as too narrow, and the levels' depths err with it. The edges' error also passes into the formation energies of charged states, and of those with a shallow or localised carrier.", "The remaining notes are on the crystal's structure and ground state.", "The crystal lies 13 meV per atom above another structure of this formula, a measured one (COD 4501809) in space group I4_1/amd."]}, "run_times": {"this_property": ["Our DFT code, r²SCAN single point (12 atoms, 60 k-points): 7 s on 4 vCPUs (AMD EPYC).", "Our DFT code, HSE06 single point with band energies (12 atoms, 45 k-points, bands at 5 k-points): 53 s on 16 vCPUs (AMD EPYC).", "Our DFT code, r²SCAN single point with band energies (12 atoms, 180 k-points, bands at 4 k-points): 8 s on 4 vCPUs (AMD EPYC).", "Our DFT code, r²SCAN DFPT Γ-point phonons, permittivity and Born charges with their ground state (12 atoms, 60 k-points, further k-points of its own for the field's response): 19 s on 16 vCPUs (AMD EPYC).", "pydefect, finite-size charge corrections, 9 runs: 2 to 3 s each on 4 vCPUs, summing to 22 s.", "Our DFT code, r²SCAN relaxation of a supercell's atoms, to compare its spins, 2 runs (71 atoms, 1 k-point): 36 s (2 steps) and 11 min (spin-polarised, 5 steps) on 4 vCPUs (Intel Xeon).", "Its runs, timed or not, include those on the perfect crystal, and any on an element, but not those behind its hull of competing phases."]}}